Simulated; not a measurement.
{"formula": "La3Ag2Sn", "space_group": "Cmmm", "property": "Mössbauer parameters", "of": {"nucleus": "119Sn"}, "method": {"name": "r²SCAN", "program": "dft", "known_error": "In our tests its isomer shifts missed 27 measured ones by 0.12 mm/s on average, and its splittings were typically a quarter off, and too large for tin(II)."}, "notes": ["The parameters are for atoms at rest. Velocities are for the γ ray of 23.87 keV. The splitting has the sign of eQVzz, for the excited level's tabulated quadrupole moment Q of −132 mb (Stone, IAEA, INDC(NDS)-0833, 2021).", "The hyperfine field rests on the calculated magnetic order, leaves out its orbital and dipolar parts, and isn't given as a value. At Sb in Pd₂MnSb it was 15% too large (Phys. Rev. C 13, OSTI 7362589).", "The isomer shift is against CaSnO₃ or SnO₂, from the density at the nucleus by a straight line that is fitted to the measured shifts of 27 sites. How well it ranks similar crystals hasn't been tested.", "Spin–orbit coupling is left out, which can move the gradients at and beside Sn. In our tests it moved some heavy elements' by next to nothing, and Bi's in Bi₂Se₃ by over half.", "The gradients are those of the magnetic state, whose order, uneven filling of the orbitals or slight distortion can give a site a gradient or an asymmetry that the structure's symmetry forbids.", "Where the asymmetry is near 1, the signs and Vzz's axis say little."], "caution": "The crystal's structure or ground state is in some doubt; see the notes after the results.", "values": {"sites": {"Sn": {"isomer_shift_mm_per_s": 1.96, "quadrupole_splitting_mm_per_s": -0.46, "Vzz_1e21_V_per_m2": 5.0, "asymmetry": 0.84, "Vzz_axis": "along b", "contact_hyperfine_field_T": null}}}, "structure": {"cell": {"a": 5.294, "b": 15.944, "c": 4.119}, "sites": [["La", "2a", 0, 0, 0], ["La", "4i", 0, 0.333, 0], ["Ag", "4j", 0, 0.1713, 0.5], ["Sn", "2c", 0.5, 0, 0.5]], "relaxed_in": "r²SCAN", "starting_structure": "a calculated one from the Alexandria database"}, "ground_state": {"method": "r²SCAN", "program": "dft", "energy_above_hull_meV_per_atom": 72, "magnetic_order": "ferromagnetic", "kind_of_order_is_decided_in_this_method": false}, "notes_on_the_results": {"notes": ["At Sn the calculation gives a contact hyperfine field of −2.3 T, counted as positive along the crystal's net spin moment.", "By Löwdin's projections, Sn's valence shell holds 1.40 s and 3.10 p electrons, of which the p orbital along the axis of Vzz holds 1.02 electrons, and the two across it 1.04 each on average. These counts move charge from anions to cations, so they compare only between sites with like neighbours, and to about 0.03 electron. In our tests an imbalance of under 0.2 electron followed the gradient poorly. In a few test crystals an s electron was worth about +3.6 mm/s of shift, and a p electron −0.4.", "The remaining notes are on the crystal's structure and ground state.", "The magnetic order is undecided, since the lowest states are too close to rank with confidence. DFT often gives a metal weak moments that the real one lacks, so this one's may not be real."]}, "run_times": {"this_property": ["r²SCAN single point with electric field gradients, 2 runs (6 atoms, spin-polarised): 23 s (1,080 k-points) and 82 s (2,304 k-points) on 16 vCPUs (AMD EPYC).", "r²SCAN single point (6 atoms, 480 k-points, spin-polarised): 79 s on 4 vCPUs (AMD EPYC).", "Together these used 33 vCPU-minutes."]}}